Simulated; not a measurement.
{"formula": "YMn6Ga6", "space_group": "Imm2", "property": "altermagnetism and spin splitting", "method": {"name": "r²SCAN", "program": "dft", "known_error": "Its classing of a given order agreed with a second analysis for all 137 antiferromagnets in our tests, so it is as sure as the calculated order and structure."}, "notes": ["The remaining notes are on the crystal's structure and ground state.", "r²SCAN can give a metal moments that are too large, or that the real one lacks, and can choose the wrong order.", "r²SCAN's large moments on Mn made several metals' volumes over 5% too large in our tests."], "structure": {"cell": {"a": 8.569, "b": 9.067, "c": 5.27}, "sites": [["Y", "2a", 0, 0, 0], ["Mn", "4c", 0.2437, 0, 0.4972], ["Mn", "8e", 0.2451, 0.2544, 0.7646], ["Ga", "4c", 0.3454, 0, 0.9799], ["Ga", "4d", 0, 0.1733, 0.5062], ["Ga", "4d", 0, 0.3471, 0.0395]], "relaxed_in": "r²SCAN", "starting_structure": "a calculated one from the Alexandria database"}, "values": {"is_altermagnet": false, "largest_spin_moment_within_a_sphere_μB": 3.37, "best_other_order_less_best_altermagnet_meV_per_magnetic_atom": -54}, "ground_state": {"method": "r²SCAN", "program": "dft", "energy_above_hull_meV_per_atom": 33, "magnetic_order": "antiferromagnetic"}, "notes_on_the_results": {"notes": ["In the calculated order, spins are opposed in all of the Mn1–Mn2 pairs at 2.54 Å and in all of the Mn2–Mn2 pairs at 2.64 Å. An element's sites are numbered as they come in the structure. The real crystal's pattern can be another.", "It isn't an altermagnet, since a translation takes one spin's atoms to the other's, which makes the two spins' bands the same at every k-point. Of the orders that were searched, the best altermagnet lies 54 meV per Mn higher. That compares the best order of each sort on the structure and k-points of the search's rougher runs, and so leaves out what each gains by relaxing.", "The remaining notes are on the crystal's structure and ground state.", "The crystal's relaxation began in space group Immm with 13 atoms in the primitive cell, and didn't keep that symmetry."]}}